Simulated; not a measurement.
{"step": "Ru(cymene)(chd)* → Ru(cyclo[C(CH(CH2)(CH3))CHCHC(CH3)CHCH])(chd)* + H*", "covered_by": "CO*, 10 in the cell, or 5.9 a nm²", "abbreviations": {"cymene": "p-cymene, C10H14", "chd": "1,3-cyclohexadiene, C6H8"}, "face": "Ru(10-15)", "about": "Part of a network of reactions for the thermal atomic layer deposition of Ru on itself. The slab was cut from the crystal at rev-vdW-DF2's lattice (a = 2.711, c = 4.276 Å), and is 7.2 Å thick, with its lowest 50% of atoms held. It has narrow (0001) terraces, between steps of both close-packed sorts. In rev-vdW-DF2's tests of this slab with Cl, CO and an adatom, a finer k-mesh than the energies' moved an energy of adsorption by up to 0.01 eV (0.6%), a wider cell (where the site was the same) by 0.01 eV (0.6%), and more held layers by 0.13 eV (7.0%), where the percentages are of those energies' mean size.", "method": "Plane-wave PAW DFT in our DFT code. rev-vdW-DF2 made the structures and vibrations, from starts that learned potentials proposed, and r²SCAN+rVV10, optB88-vdW and RPBE are single points on those structures. optB88-vdW is close kin to rev-vdW-DF2, so their agreement shows little. RPBE has no dispersion, so it binds large fragments too weakly, to the slab and to each other. A star marks what is adsorbed. Energies are electronic, with no zero-point energy unless they say so. PET-MAD ran with D3 dispersion. The slab is Ru100, with its lowest 50 atoms held, in a cell of 1.69 nm² by 25 Å, with a dipole correction. Its k-mesh is 2×2 shifted for structures and 2×2 shifted for energies, which are extrapolated from a Gaussian smearing of 0.2 eV. Each energy had a search for lower electronic states. rev-vdW-DF2's also tested for a magnet, and the other methods have spin only where it found one. In a bond or a structure the slab's atoms are marked (s) and the layer's (l), and z is from the slab's highest atom under the layer alone. Atoms count as bonded within 1.22 times the sum of their covalent radii plus 0.1 Å, and hollows of different stacking aren't told apart. Wavenumbers are with the slab held still, so by the reduced mass the stretch of a bond to one of its atoms is too low, by up to about half where that atom is much the lighter. The layer is held still too, so the stretch of a heavy atom's bond to one of its light atoms can be several times too low. The layer's copies are spectators, and whatever the equation names is added to them. Every structure has that same count, which stay whole on the slab but are arranged anew, and its energy is taken against the layer alone, as its own search arranged it, which needn't be the lowest way. What is added can squeeze the spectators into the rest of a small cell, which can cost more than on a wide face at this coverage. Only a metal atom that is added, bare or in a complex, may bond to spectators, and not if one of its ligands is their like. Any other bond to one counts as another species, and so as another step. Whether such a layer would form, or last at a process's temperature, isn't tested here. Each reactant and product is at its lowest found, in a cell of its own with the whole layer. But Ru(cymene)(chd)* was sought by landing the free molecule, so a lower form may lie behind a barrier. A path may pass through such a form, and the values still count from the given one.", "the_layer_alone_in_rev-vdW-DF2": {"copies_by_their_bonds": {"C to 2 Ru": 10}}, "search": "The learned potential PET-MAD began 18 scans and 40 guesses with the bonds half made, tried tops in 80 further arrangements of the spectators, and refined the lowest. A further search put DFT's top on the clean face among the spectators. DFT tried only the lowest few paths, and a lower one may exist. Moves between sites, of the spectators too, are taken to be faster than the step.", "known_errors": ["Against 15 barriers of small molecules on Ru, Rh, Ir and NiAl, derived from measurements (three are those of functionals that match molecular beams, one of them RPBE), the mean absolute error was 0.41 eV (46% of the mean size) in rev-vdW-DF2, 0.50 (55%) in r²SCAN+rVV10, 0.35 (39%) in optB88-vdW and 0.16 (18%) in RPBE. On average rev-vdW-DF2 put the 7 from the gas 0.56 eV (77%) too low, the 5 splittings on the surface 0.29 eV (31%) too low and the 3 recombinations 0.28 eV (22%) too high. In rev-vdW-DF2, 29 differences between them of over 0.2 eV (0.87 on average) were 58% off, and 86% had the right sign. So rev-vdW-DF2 missed our pass mark (0.2 eV and 25%, with differences under 50% off and 85% right in sign). RPBE met it. Trends between faces are barely tested. No measured case had a halogen, a precursor or a large ligand, or was on Mo or a silicide.", "In all 26 whole reactions that were checked against tabulated enthalpies (of metal halides, carbonyls and RuO₄), all four methods put the way from the gaseous precursor to the film too far uphill, by a mean 1.6 to 1.9 eV a molecule (47% to 57% of the mean size). Their spread doesn't show this error, and how it's shared among the steps is unknown.", "That check is of clean faces. Among spectators only two values were checked, water's binding among O on Ru and CO's barrier to burning among O on Rh (with 0.44 of a layer, against the measured 0.5), and the mean absolute error was 0.18 eV (20% of the mean size) in rev-vdW-DF2, 0.33 (37%) in r²SCAN+rVV10, 0.18 (21%) in optB88-vdW and 0.27 (30%) in RPBE. These are too few for a pass.", "A lower arrangement may exist. A fragment that is no step's reactant has seldom had such a start.", "Of 161 random states and tops on covered faces, a search twice as long from another seed found one lower by over 0.1 eV for 29 (18%), by 1.12 eV at most, and only a higher one for 25. It found one for 1 of the 2 that had none.", "In 14 random cases with no spin in the narrower cells, VASP's r²SCAN+rVV10 gave the saddles' heights over their two ends within 0.008 eV of this program's on average (1.0% of their mean size), and 0.04 eV at worst."], "outcome": "The top is a saddle that was converged on DFT's forces, with a negative curvature along its mode. DFT relaxations from its two sides gave the structures before and after it. Those could stop at 0.05 eV/Å, so either may be a shelf and no true minimum.", "top_above_the_reactants_eV": {"covered": {"rev-vdW-DF2": 0.75, "r²SCAN+rVV10": 0.72, "optB88-vdW": 0.99, "RPBE": 1.15, "range": "0.43 eV, 48% of their mean size (0.27 eV without RPBE)"}, "clean": {"rev-vdW-DF2": 0.7, "r²SCAN+rVV10": 0.65, "optB88-vdW": 0.8, "RPBE": 1.01}}, "top_above_the_free_molecule_eV": {"covered": {"rev-vdW-DF2": -3.51, "r²SCAN+rVV10": -4.52, "optB88-vdW": -3.26, "RPBE": 2.46, "range": "6.98 eV, 203% of their mean size (1.26 eV without RPBE)", "signs": "differ, but only by RPBE's"}, "clean": {"rev-vdW-DF2": -4.97, "r²SCAN+rVV10": -5.75, "optB88-vdW": -4.71, "RPBE": -1.04}}, "rise_of_the_top_from_the_clean_face_eV": {"rev-vdW-DF2": 1.46, "r²SCAN+rVV10": 1.23, "optB88-vdW": 1.45, "RPBE": 3.5, "range": "2.27 eV, 119% of their mean size (0.23 eV without RPBE)", "signs": "agree"}, "rates": {"about": "By transition-state theory, at kT/h over the highest in free energy of the top and the two sides, with no tunnelling, diffusion or count of equivalent paths. Where two fragments meet, a constant is per site, and is to be multiplied by both coverages. The adsorbate's atoms vibrate harmonically on a rigid slab, with imaginary modes and those under 50 cm⁻¹ raised to that, which understates the entropy of what is loosely bound. They leave out the layer's own vibrations and the entropy of its arrangements. The products apart have no energy here, so no rise to them is counted.", "°C": [200, 300, 400], "forward": {"rev-vdW-DF2_zero_point_change_to_the_top_eV": -0.11, "rev-vdW-DF2_prefactor_over_the_top_at_300_°C_per_s": "3.4e+12", "log10_rate_constant_per_s": {"rev-vdW-DF2": [5.7, 6.9, 7.8], "r²SCAN+rVV10": [5.9, 7.1, 7.9], "optB88-vdW": [3.1, 4.8, 6.0], "RPBE": [1.4, 3.4, 4.8], "range": [4.5, 3.7, 3.1], "range_without_RPBE": [2.8, 2.3, 1.9]}}, "from_the_gas": {"about": "Of an ideal gas that is trapped at every collision, and then either leaves or takes this step, on 15 sites a nm². It assumes a free way to where the path begins, which may be a ready hole in the layer, so the real chance may be orders of magnitude lower.", "collisions_per_site_and_s_at_10_Pa": [4500.0, 4100.0, 3800.0], "log10_chance_per_collision_if_the_way_in_is_free": {"rev-vdW-DF2": [0.0, 0.0, 0.0], "r²SCAN+rVV10": [0.0, 0.0, 0.0], "optB88-vdW": [0.0, 0.0, 0.0], "RPBE": [-32.7, -28.4, -25.3], "range": [32.7, 28.4, 25.3], "range_without_RPBE": [0.0, 0.0, 0.0]}}}, "in_rev-vdW-DF2": {"apart": {"Ru(cymene)(chd)*": "Ru to 5 Ru; C to 1 Ru (×9)", "H*": "H to 3 Ru"}, "along_the_path": {"before": {"eV_against_the_top_on_the_structures_mesh": -0.58, "parting_C14–H17_Å": 1.13, "bonded": "Ru to 5 Ru; C to 1 Ru (×9)"}, "top": {"eV_against_the_top_on_the_structures_mesh": 0.0, "parting_C14–H17_Å": 1.57, "bonded": "Ru to 5 Ru; C to 1 Ru (×9); C to 2 Ru; H to 2 Ru"}, "after": {"eV_against_the_top_on_the_structures_mesh": -0.34, "parting_C14–H17_Å": 2.32, "bonded": "Ru to 5 Ru; C to 1 Ru (×9); C to 2 Ru; H to 3 Ru"}}, "at_the_top": {"bonds_to_the_slab_Å": {"Ru1–Ru(s)": [2.5, 2.54, 2.6, 2.62, 2.67], "C6–Ru(s)": [2.19], "C7–Ru(s)": [2.52, 2.54], "C9–Ru(s)": [2.2], "C11–Ru(s)": [2.24], "C14–Ru(s)": [2.3], "H17–Ru(s)": [1.71, 2.0], "C22–Ru(s)": [2.26], "C24–Ru(s)": [2.5], "C26–Ru(s)": [2.38], "C28–Ru(s)": [2.24], "C30–Ru(s)": [2.16]}, "own_bonds_Å": {"C2–C6": 1.51, "C6–C7": 1.44, "C7–C9": 1.44, "C9–C11": 1.47, "C11–C12": 1.52, "C12–C14": 1.52, "C12–C18": 1.54, "C11–C22": 1.43, "Ru1–C24": 2.46, "C6–C24": 1.44, "C22–C24": 1.46, "C26–C28": 1.48, "C28–C30": 1.44, "C30–C32": 1.5, "C32–C35": 1.53, "Ru1–C38": 2.08, "C26–C38": 1.47, "C35–C38": 1.52}, "bader_charge_e": -0.24, "bader_charges_e": {"Ru1": 0.26, "C2": 0.02, "C6": -0.09, "C7": -0.12, "C9": -0.11, "C11": -0.09, "C12": 0.07, "C14": -0.17, "C18": 0.02, "C22": -0.12, "C24": -0.13, "C26": -0.14, "C28": -0.16, "C30": -0.11, "C32": 0.05, "C35": 0.04, "C38": -0.15}, "work_function_eV": {"the_layer_alone": 6.59, "with_it": 5.0}, "wavenumbers_cm-1": "869i 76 88 108 113 122 141 145 155 169 183 201 211 218 222 239 251 256 268 270 279 292 349 383 394 410 437 441 485 512 522 524 539 548 569 576 641 662 683 731 768 781 792 798 815 846 851 858 877 888 896 909 931 935 968 971 978 991 998 1022 1033 1043 1043 1095 1111 1116 1126 1142 1158 1166 1169 1195 1246 1250 1265 1285 1293 1304 1313 1329 1332 1334 1351 1353 1362 1368 1379 1405 1406 1411 1416 1430 1435 1439 1444 1689 2605 2643 2862 2886 2921 2941 2943 2973 3001 3008 3016 3021 3021 3021 3027 3051 3059 3062 3062 3062 3115", "to_the_nearest_spectators_Å": ["H29–O(l) 2.35", "H8–C(l) 2.52", "H33–O(l) 2.58"], "structure_Å": "Ru1 0.00 0.00 0.52; C2 3.73 -1.14 2.56; H3 4.49 -1.66 1.94; H4 2.97 -1.87 2.85; H5 4.27 -0.80 3.46; C6 3.15 0.05 1.84; C7 4.06 1.02 1.27; H8 5.12 0.75 1.30; C9 3.72 2.41 1.18; H10 4.53 3.13 1.32; C11 2.37 2.85 1.56; C12 2.25 4.32 1.93; H13 2.88 4.89 1.20; C14 0.83 4.87 1.88; H15 0.81 5.85 2.37; H16 0.09 4.26 2.40; H17 0.78 5.81 0.63; C18 2.89 4.57 3.31; H19 2.91 5.65 3.53; H20 2.30 4.07 4.10; H21 3.92 4.19 3.36; C22 1.43 1.88 2.00; H23 0.53 2.21 2.54; C24 1.81 0.48 2.12; H25 1.28 -0.13 2.85; C26 -2.30 -0.68 1.60; H27 -2.85 0.26 1.70; C28 -3.10 -1.90 1.82; H29 -4.09 -1.77 2.29; C30 -2.43 -3.15 2.02; H31 -2.95 -3.89 2.64; C32 -0.94 -3.13 2.16; H33 -0.57 -4.05 2.62; H34 -0.42 -3.08 1.16; C35 -0.51 -1.88 2.93; H36 -0.97 -1.92 3.93; H37 0.58 -1.91 3.09; C38 -0.98 -0.61 2.25; H39 -0.87 0.30 2.86; Ru(s) -0.84 1.20 -1.63; Ru(s) 0.49 -1.23 -1.61; Ru(s) -2.12 -1.04 -0.74; Ru(s) 1.17 2.23 -0.22; Ru(s) 2.42 -0.19 -0.21; Ru(s) 3.69 2.09 -0.99; Ru(s) -0.08 4.61 -0.22; Ru(s) 1.14 6.87 -1.03; Ru(s) -3.29 -3.26 0.05; O(l) -5.20 0.27 2.66; C(l) 7.03 2.39 1.39; O(l) -1.25 -6.54 2.64"}}, "notes": ["In RPBE the reactant lies above the free molecule at this structure, so barriers and rates from that state mean little there."], "doubts": ["The barrier to getting through the layer from the gas has no estimate here, and may be what limits this step.", "Some of these results are doubtful; see the notes after them."], "notes_on_the_results": {"doubts": ["Ru(cymene)(chd)* has a ring that lies on the surface, and holds its Ru by only one carbon, so it's well on the way to splitting.", "Ru(cymene)(chd)* on the clean face has a ring that lies on the slab, and holds its Ru by only one carbon, so it's well on the way to splitting."]}, "run_times": ["a search for a fragment's layers with the learned potential PET-MAD (170 atoms): 7,143 s on 16 vCPUs (AMD EPYC).", "anneals by molecular dynamics, and relaxations with a learned potential, and not DFT (120 atoms): 60 s on one shared H100.", "relaxations with a learned potential, and not DFT (120 atoms): 2 s on one shared H100.", "rev-vdW-DF2 relaxation of a slab in our DFT code, 4 runs (120 atoms): 551 to 918 s each on 16 vCPUs (AMD EPYC, Intel Xeon).", "rev-vdW-DF2 single point on a slab in our DFT code, with a search for lower electronic states, 3 runs (120 to 159 atoms): 83 to 1,617 s each on 16 vCPUs (Intel Xeon).", "a search for a fragment's poses with the learned potential PET-MAD (139 atoms): 2,611 s on 16 vCPUs (AMD EPYC).", "a search for a step's saddles with the learned potential PET-MAD, 3 runs (139 to 159 atoms): 1,505 to 2,105 s each on 16 vCPUs (AMD EPYC, Intel Xeon).", "a search for a fragment's poses among spectators with the learned potential PET-MAD (159 atoms): 1,974 s on 16 vCPUs (AMD EPYC).", "rev-vdW-DF2 search for a saddle and its ends in our DFT code, with the learned potential PET-MAD choosing the steps, 3 runs (159 atoms): 1,778 to 2,282 s each on 16 vCPUs (AMD EPYC).", "r²SCAN+rVV10 single point on a slab in our DFT code, with a search for lower electronic states, 2 runs (120 to 159 atoms): 332 to 1,995 s each on 16 vCPUs (AMD EPYC, Intel Xeon).", "optB88-vdW single point on a slab in our DFT code, with a search for lower electronic states, 2 runs (120 to 159 atoms): 101 to 231 s each on 16 vCPUs (AMD EPYC, Intel Xeon).", "RPBE single point on a slab in our DFT code, with a search for lower electronic states, 2 runs (120 to 159 atoms): 59 to 64 s each on 16 vCPUs (AMD EPYC).", "rev-vdW-DF2 force constants of an adsorbate by finite differences in our DFT code, 7 runs (159 atoms): 1,204 to 1,683 s each on 16 vCPUs (AMD EPYC, Intel Xeon)."]}